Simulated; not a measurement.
{"formula": "Sr3GaP3", "space_group": "Pnma", "property": "band gap", "method": {"name": "HSE06, without phonons or spin–orbit coupling, but for the values that name the coupling", "program": "dft", "known_error": "In our tests on 150 semiconductors to which it gave 1 to 4 eV, HSE06 missed the measured gap by 0.3 eV on average, and was up to about 1 eV too narrow in ionic ones."}, "values": {"band_gap_eV": 1.18, "gap_type": "direct", "valence_top_at": "Γ", "conduction_bottom_at": "Γ", "least_direct_gap_eV": 1.18, "band_gap_with_spin_orbit_eV": 1.17}, "structure": {"cell": {"a": 12.736, "b": 4.252, "c": 13.449}, "sites": [["Sr", "4c", 0.0787, 0.25, 0.1055], ["Sr", "4c", 0.2776, 0.25, 0.2941], ["Sr", "4c", 0.3646, 0.25, -0.001], ["Ga", "4c", 0.0583, 0.25, 0.7044], ["P", "4c", 0.0391, 0.25, 0.3451], ["P", "4c", 0.0897, 0.25, 0.8808], ["P", "4c", 0.2317, 0.25, 0.6267]], "relaxed_in": "r²SCAN+rVV10", "starting_structure": "a guess, made by putting other elements into another crystal's structure, and relaxing or resizing it with learned potentials"}, "ground_state": {"method": "r²SCAN+rVV10", "program": "dft", "energy_above_hull_meV_per_atom": 24, "band_gap_eV": 0.8, "magnetic_order": "none"}, "notes_on_the_results": {"notes": ["The gap with spin–orbit coupling is HSE06's, less the 0.01 eV that the coupling takes from the gap in r²SCAN on this structure.", "The remaining notes are on the crystal's structure and ground state.", "The crystal lies 24 meV per atom above another structure of this formula, a measured one (COD 1540505) in space group Cmce."]}, "run_times": {"this_property": ["HSE06 single point with band energies (28 atoms, 12 k-points, bands at 2 k-points): 24 s on 32 vCPUs (AMD EPYC).", "r²SCAN single point (28 atoms, 12 k-points): 18 s on 4 vCPUs (AMD EPYC).", "r²SCAN single point (28 atoms, 48 k-points): 14 s on 16 vCPUs (AMD EPYC).", "r²SCAN single point with band energies, 2 runs (28 atoms, 32 k-points): 11 s (bands at 4 k-points) and 33 s (bands at 70 k-points) on 16 vCPUs (AMD EPYC).", "r²SCAN+SOC single point with band energies (28 atoms, 24 k-points, with a search for the band edges over many further k-points): 37 s on 16 vCPUs (AMD EPYC).", "Together these used 39 vCPU-minutes.", "Of these, the runs added for a study of the band edges with spin–orbit coupling (methods run: r²SCAN, r²SCAN+SOC) used 27 vCPU-minutes.", "A calculation may also rest on runs that weren't added for it."]}}